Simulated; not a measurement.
{"formula": "FrUCl6", "space_group": "R-3m", "property": "band gap", "method": {"name": "HSE06, without phonons or spin–orbit coupling", "program": "dft", "known_error": "We have no test on such magnets, and in our tests on four magnetic dioxides of actinides HSE06 missed the measured gap by 0.3 eV on average."}, "notes": ["Whether the gap is direct is judged in the zone of the magnetic cell, which is twice as large as the crystal's primitive cell and folds its bands.", "Spin–orbit coupling, which is left out, splits a partly filled f shell, and may change this gap markedly.", "The remaining notes are on the crystal's structure and ground state.", "Nearly all the compounds of Fr from which the hull is built are copies of like elements' compounds, so a missing competing phase is likelier than usual.", "The ground state's moments on uranium are the spins alone, without the orbital moments that spin–orbit coupling brings. The real moments on uranium, and their order, may be quite different, or they may vanish.", "r²SCAN+U can choose the wrong magnetic order, or give one to a crystal that really has none."], "caution": "The crystal's structure or ground state is in some doubt; see the notes after the results.", "structure": {"cell": {"a": 10.117, "c": 9.413}, "sites": [["Fr", "3a", 0, 0, 0], ["U", "3b", 0, 0, 0.5], ["Cl", "18h", 0.1169, 0.8831, 0.6584]], "relaxed_in": "r²SCAN+U (U = 1 eV on uranium)", "starting_structure": "a guess, made by putting other elements into another crystal's structure, with its cell estimated from like compounds, by learned potentials and a fit to DFT's volumes"}, "values": {"band_gap_eV": 3.57, "gap_type": "indirect", "least_direct_gap_eV": 3.67, "band_gap_with_spin_orbit_eV": null, "sizes_of_the_largest_moments_within_atomic_spheres_μB": {"U": 1.06}}, "ground_state": {"method": "r²SCAN+U", "program": "dft", "energy_above_hull_meV_per_atom": 0, "band_gap_eV": 2.44, "band_gap_with_spin_orbit_eV": 2.16, "magnetic_order": "antiferromagnetic", "kind_of_order_is_decided_in_this_method": false}, "notes_on_the_results": {"notes": ["HSE06 with spin–orbit coupling isn't set up here for magnets. The change that the coupling makes in r²SCAN+U would leave a gap of 3.29 eV, but what it does to this partly filled shell there needn't hold in HSE06.", "The remaining notes are on the crystal's structure and ground state.", "The magnetic order is undecided, since the lowest states are too close to rank with confidence.", "The gap depends on the order: in r²SCAN+U and on the same k-points, another state, with a net moment of 1.0 μB per formula unit, has a gap that is 0.05 eV narrower."]}, "run_times": {"this_property": ["HSE06 single point with band energies, 2 runs (16 atoms, 12 k-points, bands at 6 k-points, spin-polarised): 3.7 to 8.7 min each on 32 vCPUs.", "PBEsol+U single point, 2 runs (16 atoms, 6 k-points, spin-polarised): 12 to 13 s each on 4 vCPUs (AMD EPYC).", "PBEsol+U search for the lowest filling of the orbitals (16 atoms, 6 k-points, spin-polarised, light settings): 65 s on 4 vCPUs (AMD EPYC).", "Together these used 6.7 vCPU-hours."]}}